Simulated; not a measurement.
{"series": "Loss of SMe2 from MCl4(SMe2) as a neutral molecule, in the gas", "what_changes": "the central atom, M", "about": "These values are gathered from the members' own records, and the series may have further members that aren't given here. A pair of members is compared in the methods that have both. The methods disagree on it if two put it in opposite orders, each by more than any stated margin, and it's otherwise too close to tell if one is within that margin. Signs are counted likewise. A percentage is null where the mean size is within the margin. Agreement between methods doesn't show that they're right.", "quantities": [{"quantity": "the reaction's enthalpy at 298 K, in kJ/mol", "methods_and_checks": ["Single points, in Gaussian bases, on PBE0-D3(BJ) structures, with shared vibrational and spin–orbit terms. CCSD(T) is in a triple-zeta basis, with MP2's correction to quadruple zeta. A member may never have been made. The check that follows covers only the members that are marked as within it. On 25 measured binding enthalpies of neutral ligands (mostly CO on transition metals, and amines and ethers on group 13), ωB97M-V is off by a mean of 13 kJ/mol (12%), and misses the marks that were set beforehand."], "members": [{"member": "TiCl4(SMe2)", "ωB97M-V": 47.9, "PBE0-D3(BJ)": 54.5, "r²SCAN-D4": 50.1, "ωB97M(2)": 51.0, "CCSD(T)": 50.4}, {"member": "ZrCl4(SMe2)", "ωB97M-V": 74.4, "PBE0-D3(BJ)": 76.4, "r²SCAN-D4": 72.0, "ωB97M(2)": 75.8, "CCSD(T)": 74.1}, {"member": "HfCl4(SMe2)", "ωB97M-V": 74.9, "PBE0-D3(BJ)": 76.5, "r²SCAN-D4": 71.9, "ωB97M(2)": 77.2, "CCSD(T)": 73.5}, {"member": "SiCl4(SMe2)", "note": "In the lowest form found, SMe2 is only loosely held, over 1.3 times the sum of the covalent radii from the centre.", "ωB97M-V": 11.6, "PBE0-D3(BJ)": 11.9, "r²SCAN-D4": 9.2, "ωB97M(2)": 9.8, "CCSD(T)": 9.8}, {"member": "GeCl4(SMe2)", "note": "In the lowest form found, SMe2 is only loosely held, over 1.3 times the sum of the covalent radii from the centre.", "ωB97M-V": 14.6, "PBE0-D3(BJ)": 14.6, "r²SCAN-D4": 11.6, "ωB97M(2)": 12.5, "CCSD(T)": 12.3}, {"member": "SnCl4(SMe2)", "ωB97M-V": 46.2, "PBE0-D3(BJ)": 52.8, "r²SCAN-D4": 53.2, "ωB97M(2)": 44.6, "CCSD(T)": 42.4}], "agreement": {"margin": 4.0, "all methods": {"on_each_member's_sign": {"agree": 6, "disagree": 0}, "on_each_pair's_order": {"agree": 12, "disagree": 0, "too_close_to_tell": 3}}, "PBE0-D3(BJ) against ωB97M-V": {"on_each_member's_sign": {"agree": 6, "disagree": 0}, "on_each_pair's_order": {"agree": 12, "disagree": 0, "too_close_to_tell": 3}, "mean_difference": 2.85, "mean_absolute_difference_as_percent_of_the_mean_size": 6.3, "mean_absolute_difference_in_changes_between_members_as_percent_of_their_mean_size": 10.5}, "r²SCAN-D4 against ωB97M-V": {"on_each_member's_sign": {"agree": 6, "disagree": 0}, "on_each_pair's_order": {"agree": 12, "disagree": 0, "too_close_to_tell": 3}, "mean_difference": -0.267, "mean_absolute_difference_as_percent_of_the_mean_size": 7.4, "mean_absolute_difference_in_changes_between_members_as_percent_of_their_mean_size": 13.2}, "ωB97M(2) against ωB97M-V": {"on_each_member's_sign": {"agree": 6, "disagree": 0}, "on_each_pair's_order": {"agree": 12, "disagree": 0, "too_close_to_tell": 3}, "mean_difference": 0.217, "mean_absolute_difference_as_percent_of_the_mean_size": 4.6, "mean_absolute_difference_in_changes_between_members_as_percent_of_their_mean_size": 8.3}, "CCSD(T) against ωB97M-V": {"on_each_member's_sign": {"agree": 6, "disagree": 0}, "on_each_pair's_order": {"agree": 12, "disagree": 0, "too_close_to_tell": 3}, "mean_difference": -1.18, "mean_absolute_difference_as_percent_of_the_mean_size": 4.5, "mean_absolute_difference_in_changes_between_members_as_percent_of_their_mean_size": 7.6}}}, {"quantity": "the length of the bond that breaks, in Å", "methods_and_checks": ["Relaxed in PBE0-D3(BJ), in the DFT code. On 33 measured gas-phase bond lengths, PBE0-D3(BJ) is off by a mean of 0.009 Å (0.5%), and passes the marks that were set beforehand."], "members": [{"member": "TiCl4(SMe2)", "PBE0-D3(BJ)": 2.672}, {"member": "ZrCl4(SMe2)", "PBE0-D3(BJ)": 2.805}, {"member": "HfCl4(SMe2)", "PBE0-D3(BJ)": 2.782}, {"member": "SnCl4(SMe2)", "PBE0-D3(BJ)": 2.739}]}]}